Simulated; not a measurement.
{"guest": "B", "face": "Ir(211)", "about": "B on the face and between the atoms under it. That bears on whether it gathers at the face of a growing film of Ir, or is buried in it. The face was cut from the crystal with a = 3.86 Å. It has (111) terraces three atoms wide, between (100) steps.", "coverage": "1 B atom in the cell, or 1.4 on each nm²", "method": "Plane-wave PAW DFT in VASP 6.6.1, with its usual datasets at 450 eV. rev-vdW-DF2 made the structures, from the proposals of the learned potential PET-MAD. RPBE, BEEF-vdW and r²SCAN+rVV10 are single points on those, with all lengths scaled to each one's own lattice. The face is an ideal one, in a small cell with no other defect, and energies are electronic unless they say otherwise. The slab is Ir56, 10.1 Å thick with its lowest 16 atoms held, in a cell of 0.73 nm² by 23.7 Å. Its k-mesh is 3×3 for structures and 4×4 shifted for energies, which are extrapolated from a Gaussian smearing of 0.2 eV, and have a dipole correction. The slab's runs have no spin, and each state was tested for a magnet from one start in rev-vdW-DF2. Against rev-vdW-DF2's, lengths are +0.7% in RPBE, +0.6% in BEEF-vdW, -0.4% in r²SCAN+rVV10. A depth is measured from the surface that a ball of radius 4 Å traces as it rolls over the film's nuclei. An atom is on the face where that is negative, shallow down to 2.15 Å, and deep from there to 4.3 Å.", "search": "PET-MAD relaxed 224 starts of the atom, on the face and under it, and found 22 minima that leave the other atoms on their sites. DFT relaxed the lowest few of each zone, and also started in up to three shallow holes where PET-MAD has no minimum. A zone's state is the lowest that ended there. Any structure in which whole planes of the film had slid was set aside, even if lower, since these values are for the unfaulted film. PET-MAD then tried 96 bands between near minima, and 48 pushes of the atom. A top is the highest saddle that DFT converged on the lowest route that was found between two states, and was followed down on both sides. A route may begin at any site on the face whose depth is less than −0.8 Å, since moves along the face are taken to be easier. A lower state or route may exist, and a hop this near the face needn't have the bulk's barrier. Last, as a test, each buried state with a film atom over 0.6 Å off its clean site was shaken at random, by about 0.08 Å an atom, and relaxed again. One such shake can miss an unstable state.", "known_errors": ["Our check against measurements, mostly quoted ones, had only lone atoms in pure metals, with no halogen and only two on a lattice site. It added the interstitials' zero-point energies. For the deepest H's energy against the enthalpy of solution in the bulk, in 14 cases (H), rev-vdW-DF2 was off by a mean 0.11 eV (24% of their mean size), and by 21% in the changes between them, which met our mark. The first figure is 42% in RPBE, 52% in BEEF-vdW and 23% in r²SCAN+rVV10. For the face's state against the deepest, beside the enthalpy of segregation, in 15 cases (C, S, Si and H), rev-vdW-DF2 was off by a mean 0.29 eV (23% of their mean size), and by 56% in the changes between them, which missed our mark. The first figure is 25% in RPBE, 25% in BEEF-vdW and 30% in r²SCAN+rVV10. Those on a lattice site were off by 0.70 eV (50%) and 0.75 eV (79%), against measurements that we had marked beforehand as weak.", "For the barriers against measured ones, most of which are of diffusion in the bulk and were set beside the inner hop's, in 15 cases (C, H, N and O), rev-vdW-DF2 was off by a mean 0.24 eV (18% of their mean size), and by 34% in the changes between them, which missed our mark. The first figure is 17% in RPBE, 19% in BEEF-vdW and 19% in r²SCAN+rVV10.", "In random samples, the differences between a case's states and tops moved by a mean 0.01 eV (1% of their mean size) and at most 0.10 eV, in 174 cases, with two more k-points each way in rev-vdW-DF2. Lone atoms' formation energies then moved by a mean 0.01 eV (1% of their mean size) and at most 0.14 eV, in 171 cases. The Bader charges' grid wasn't tested.", "Our DFT code, a second code with its own datasets, differed on the energies between states and tops by a mean 0.02 eV (1% of their mean size) and at most 0.14 eV, in 122 cases, and in r²SCAN+rVV10 by a mean 0.02 eV (1% of their mean size) and at most 0.15 eV, in 122 cases. It didn't repeat the formation energies.", "On lattice sites, a larger slab moved those differences in rev-vdW-DF2 by a mean 0.11 eV (13% of their mean size) and at most 0.53 eV, in 18 cases, and the formation energies by a mean 0.09 eV (5% of their mean size) and at most 0.59 eV, in 20 cases.", "Between the atoms, a larger slab moved those differences in rev-vdW-DF2 by a mean 0.08 eV (4% of their mean size) and at most 0.37 eV, in 9 cases, and the formation energies by a mean 0.05 eV (4% of their mean size) and at most 0.20 eV, in 9 cases.", "With three times the starts, on the same potential, 1 of 119 states and 1 of 15 tops were new or over 0.05 eV lower."], "states": {"on the face": {"formation_energy_eV": {"from": "BH3 less 3/2 H2, in the gas", "rev-vdW-DF2": -2.15, "RPBE": -1.89, "BEEF-vdW": -1.89, "r²SCAN+rVV10": -2.28, "range": "0.39 eV, 19% of their mean size", "signs": "agree"}, "in_rev-vdW-DF2": {"depth_Å": -1.05, "height_over_the_clean_face's_outermost_atoms_Å": 0.04, "nearest_neighbours_Å": {"Ir": [2.1, 2.1, 2.1, 2.1]}, "bader_charge_e": 0.28, "largest_move_of_a_film_atom_Å": 0.06, "strain_energy_of_the_film_without_its_guests_on_the_structures_mesh_eV": 0.13, "wavenumbers_cm-1": "411 527 552", "it_and_its_neighbours_Å": "B 0.00 0.00 0.04; Ir 1.48 0.58 -1.34; Ir -0.28 -1.57 -1.34; Ir -2.10 -0.09 0.05; Ir -0.34 2.08 0.05"}}, "shallow": {"formation_energy_eV": {"from": "BH3 less 3/2 H2, in the gas", "rev-vdW-DF2": -1.02, "RPBE": -0.82, "BEEF-vdW": -0.87, "r²SCAN+rVV10": -1.01, "range": "0.20 eV, 22% of their mean size", "signs": "agree"}, "energy_over_that_on_the_face_eV": {"rev-vdW-DF2": 1.12, "RPBE": 1.07, "BEEF-vdW": 1.03, "r²SCAN+rVV10": 1.27, "range": "0.24 eV, 21% of their mean size", "signs": "agree"}, "in_rev-vdW-DF2": {"depth_Å": 1.69, "height_over_the_clean_face's_outermost_atoms_Å": -2.2, "nearest_neighbours_Å": {"Ir": [1.99, 2.14, 2.14, 2.22, 2.22]}, "bader_charge_e": 0.59, "largest_move_of_a_film_atom_Å": 1.07, "strain_energy_of_the_film_without_its_guests_on_the_structures_mesh_eV": 1.37, "wavenumbers_cm-1": "389 438 707", "it_and_its_neighbours_Å": "B 0.00 0.00 -2.20; Ir 0.47 -0.39 -0.31; Ir -0.50 -1.37 -3.77; Ir 1.24 0.76 -3.77; Ir -2.22 0.04 -2.23; Ir -0.49 2.16 -2.23"}}, "deep": {"formation_energy_eV": {"from": "BH3 less 3/2 H2, in the gas", "rev-vdW-DF2": -0.27, "RPBE": -0.14, "BEEF-vdW": -0.26, "r²SCAN+rVV10": -0.19, "range": "0.13 eV, 60% of their mean size", "signs": "agree"}, "energy_over_that_on_the_face_eV": {"rev-vdW-DF2": 1.88, "RPBE": 1.74, "BEEF-vdW": 1.64, "r²SCAN+rVV10": 2.09, "range": "0.45 eV, 24% of their mean size", "signs": "agree"}, "in_rev-vdW-DF2": {"depth_Å": 3.15, "height_over_the_clean_face's_outermost_atoms_Å": -3.73, "nearest_neighbours_Å": {"Ir": [2.06, 2.06, 2.07, 2.07, 2.07, 2.08]}, "bader_charge_e": 0.38, "largest_move_of_a_film_atom_Å": 0.2, "strain_energy_of_the_film_without_its_guests_on_the_structures_mesh_eV": 1.02, "wavenumbers_cm-1": "662 681 684", "it_and_its_neighbours_Å": "B 0.00 0.00 -3.73; Ir -0.02 1.89 -2.92; Ir -1.86 -0.36 -2.92; Ir 0.95 -0.77 -2.07; Ir 1.83 0.38 -4.62; Ir -0.01 -1.87 -4.62; Ir -0.92 0.75 -5.44"}}}, "barriers": {"rates": "By transition-state theory for one atom, at kT/h over the highest in free energy of the top and the two states, with no tunnelling or count of equivalent paths. Only that atom vibrates, harmonically and as in rev-vdW-DF2, with modes under 50 cm⁻¹ raised to that. At a top it has the two modes across its own motion.", "°C": [200, 300, 400], "from the face to the shallow state": {"route": "PET-MAD's route has 4 saddles, of which DFT tried the highest 4.", "inward": {"barrier_eV": {"rev-vdW-DF2": 1.75, "RPBE": 1.63, "BEEF-vdW": 1.65, "r²SCAN+rVV10": 1.84, "range": "0.21 eV, 12% of their mean size"}, "rev-vdW-DF2_zero_point_change_to_the_top_eV": -0.02, "rev-vdW-DF2_prefactor_at_300_°C_per_s": "8.3e+12", "log10_rate_constant_per_s": {"rev-vdW-DF2": [-5.6, -2.3, 0.0], "RPBE": [-4.2, -1.2, 0.9], "BEEF-vdW": [-4.5, -1.4, 0.7], "r²SCAN+rVV10": [-6.5, -3.0, -0.6], "range": [2.3, 1.8, 1.5]}}, "outward": {"barrier_eV": {"rev-vdW-DF2": 0.63, "RPBE": 0.56, "BEEF-vdW": 0.62, "r²SCAN+rVV10": 0.57, "range": "0.07 eV, 12% of their mean size"}, "rev-vdW-DF2_zero_point_change_to_the_top_eV": -0.03, "rev-vdW-DF2_prefactor_at_300_°C_per_s": "8.1e+12", "log10_rate_constant_per_s": {"rev-vdW-DF2": [6.4, 7.6, 8.4], "RPBE": [7.2, 8.2, 8.9], "BEEF-vdW": [6.5, 7.6, 8.4], "r²SCAN+rVV10": [7.1, 8.2, 8.9], "range": [0.8, 0.6, 0.5]}}, "top_in_rev-vdW-DF2": {"depth_Å": 0.54, "height_over_the_clean_face's_outermost_atoms_Å": -1.28, "nearest_neighbours_Å": {"Ir": [1.95, 2.05, 2.16]}, "bader_charge_e": 0.65, "largest_move_of_a_film_atom_Å": 1.55, "strain_energy_of_the_film_without_its_guests_on_the_structures_mesh_eV": 2.06, "wavenumbers_cm-1": "366 760", "it_and_its_neighbours_Å": "B 0.00 0.00 -1.28; Ir -0.45 -1.30 0.10; Ir 1.54 1.34 -1.42; Ir -1.12 1.57 -2.25"}, "minima_on_its_two_sides_in_rev-vdW-DF2": {"outer": {"is": "with one of the film's atoms moved by over 1.5 Å", "depth_Å": -0.46, "eV_against_the_top_on_the_structures_mesh": -0.42}, "inner": {"is": "shallow", "depth_Å": 1.05, "eV_against_the_top_on_the_structures_mesh": -0.42}}}, "from the shallow state to the deep state": {"route": "PET-MAD's route has 6 saddles, of which DFT tried the highest 1. DFT tried the tops of 3 routes.", "inward": {"barrier_eV": {"rev-vdW-DF2": 2.48, "RPBE": 2.27, "BEEF-vdW": 2.35, "r²SCAN+rVV10": 2.5, "range": "0.23 eV, 10% of their mean size"}, "rev-vdW-DF2_zero_point_change_to_the_top_eV": -0.02, "rev-vdW-DF2_prefactor_at_300_°C_per_s": "7.0e+12", "log10_rate_constant_per_s": {"rev-vdW-DF2": [-13.4, -8.8, -5.5], "RPBE": [-11.2, -7.0, -4.0], "BEEF-vdW": [-12.1, -7.7, -4.6], "r²SCAN+rVV10": [-13.6, -9.0, -5.7], "range": [2.4, 2.0, 1.7]}}, "outward": {"barrier_eV": {"rev-vdW-DF2": 1.72, "RPBE": 1.6, "BEEF-vdW": 1.74, "r²SCAN+rVV10": 1.68, "range": "0.14 eV, 8% of their mean size"}, "rev-vdW-DF2_zero_point_change_to_the_top_eV": -0.05, "rev-vdW-DF2_prefactor_at_300_°C_per_s": "1.1e+13", "log10_rate_constant_per_s": {"rev-vdW-DF2": [-4.8, -1.7, 0.6], "RPBE": [-3.5, -0.6, 1.5], "BEEF-vdW": [-5.1, -1.9, 0.4], "r²SCAN+rVV10": [-4.4, -1.3, 0.9], "range": [1.6, 1.3, 1.1]}}, "top_in_rev-vdW-DF2": {"depth_Å": 2.15, "height_over_the_clean_face's_outermost_atoms_Å": -2.69, "nearest_neighbours_Å": {"Ir": [2.0, 2.07, 2.07, 2.35]}, "bader_charge_e": 0.53, "largest_move_of_a_film_atom_Å": 1.05, "strain_energy_of_the_film_without_its_guests_on_the_structures_mesh_eV": 3.12, "wavenumbers_cm-1": "455 803", "it_and_its_neighbours_Å": "B 0.00 0.00 -2.69; Ir 1.42 -1.16 -1.87; Ir -0.23 2.03 -3.01; Ir -2.03 -0.18 -3.01; Ir -1.02 0.84 -0.74"}, "minima_on_its_two_sides_in_rev-vdW-DF2": {"outer": {"is": "shallow", "depth_Å": 0.67, "eV_against_the_top_on_the_structures_mesh": -2.04}, "inner": {"is": "deep", "depth_Å": 3.15, "eV_against_the_top_on_the_structures_mesh": -1.74}}}}, "run_times": ["rev-vdW-DF2 single points on a crystal at several volumes in VASP (1 atoms): 359 s on 16 vCPUs (AMD EPYC).", "RPBE single points on a crystal at several volumes in VASP (1 atoms): 35 s on 16 vCPUs (AMD EPYC).", "BEEF-vdW single points on a crystal at several volumes in VASP (1 atoms): 226 s on 16 vCPUs (Intel Xeon).", "r²SCAN+rVV10 single points on a crystal at several volumes in VASP (1 atoms): 80 s on 16 vCPUs (AMD EPYC).", "a search with the learned potential PET-MAD, 6 runs (56 to 57 atoms): 15 to 4,374 s each on 16 vCPUs (AMD EPYC, Intel Xeon).", "rev-vdW-DF2 relaxation of a slab in VASP, with the learned potential PET-MAD choosing the steps, 14 runs (56 to 57 atoms): 504 to 1,807 s each on 16 vCPUs (AMD EPYC, Intel Xeon).", "rev-vdW-DF2 single point on a slab in VASP, with Bader's charges by critic2, 6 runs (56 to 57 atoms): 462 to 755 s each on 16 vCPUs (AMD EPYC, Intel Xeon).", "RPBE, BEEF-vdW and r²SCAN+rVV10 single points on a slab in VASP, 6 runs (56 to 57 atoms): 2,697 to 3,494 s each on 16 vCPUs (AMD EPYC, Intel Xeon).", "rev-vdW-DF2 test for spin in VASP (56 atoms): 1,859 s on 16 vCPUs (AMD EPYC).", "rev-vdW-DF2 test for spin, force constants of a guest, and single point without it in VASP, 5 runs (57 atoms): 2,206 to 3,846 s each on 16 vCPUs (AMD EPYC).", "rev-vdW-DF2 search for a saddle in VASP, with the learned potential PET-MAD choosing the steps, 10 runs (57 atoms): 1,447 to 3,506 s each on 16 vCPUs (AMD EPYC, Intel Xeon).", "rev-vdW-DF2 band between two minima in VASP, with the learned potential PET-MAD choosing the steps, 2 runs (57 atoms): 1,206 to 9,096 s each on 32 vCPUs (Intel Xeon).", "rev-vdW-DF2 relaxations from a saddle's two sides in VASP, with the learned potential PET-MAD choosing the steps, 3 runs (57 atoms): 1,624 to 4,880 s each on 16 vCPUs (AMD EPYC, Intel Xeon).", "rev-vdW-DF2 relaxation of a molecule, and its single points in four functionals, in VASP, 2 runs (2 to 4 atoms): 132 to 462 s each on 16 vCPUs (AMD EPYC)."]}